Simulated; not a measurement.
{"formula": "SrMnCuAs2", "space_group": "I-4m2", "property": "Bader charges", "method": {"name": "r²SCAN, with Bader's analysis of the density", "program": "our DFT code", "known_error": "In our tests on over 100 crystals, our DFT code's and VASP's mean charges of an element differed by 0.01 e in the median, and by about 0.3 e at most, in perchlorates, where our DFT code's match a calculation with all the electrons."}, "notes": ["A Bader charge is not an oxidation state: in a salt it's usually smaller, and in an alloy it also counts how the atoms share the space.", "Our own script averages the atoms' charges, and gives any maximum of the density on a bond between two like atoms of a non-metal or metalloid to those atoms.", "Electrons between the atoms, as in an electride, count as an atom's unless the density has a maximum there.", "The remaining notes are on the crystal's structure and ground state.", "r²SCAN can give a metal moments that are too large, or that the real one lacks, and can choose the wrong order."], "values": {"mean_charges_e": {"Sr": 1.46, "Mn": 0.83, "Cu": 0.09, "As": -1.19}, "mean_basin_volumes_Å3": {"Sr": 19.6, "Mn": 13.1, "Cu": 14.6, "As": 27.8}}, "structure": {"cell": {"a": 4.058, "c": 12.503}, "sites": [["Sr", "2a", 0, 0, 0], ["Mn", "2c", 0, 0.5, 0.25], ["Cu", "2d", 0, 0.5, 0.75], ["As", "4e", 0, 0, 0.365]], "relaxed_in": "r²SCAN", "starting_structure": "a calculated one from the Alexandria database"}, "ground_state": {"method": "r²SCAN", "program": "our DFT code", "energy_above_hull_meV_per_atom": 13, "magnetic_order": "ferromagnetic"}, "run_times": {"this_property": ["Our DFT code, r²SCAN single point with Bader charges (5 atoms, 864 k-points, spin-polarised): 76 s on 4 vCPUs (AMD EPYC)."]}}